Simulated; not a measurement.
{"formula": "AuIn2Te4", "space_group": "P3m1", "property": "plasma frequency and Fermi velocity", "method": {"name": "r²SCAN+rVV10", "program": "The DFT code and BoltzTraP2 26.3.1", "known_error": "In our tests on 28 metals, its plasma frequencies missed the measured ones by 13% in the median and were mostly too high, most of all in the magnets Fe and FeSn, at 1.7 and 2.6 times the measured."}, "notes": ["BoltzTraP2 interpolated the bands from 303 irreducible k-points. The sums over the Fermi surface are at 300 K, without spin–orbit coupling. The plasma frequency is Drude's, unscreened. All electrons are taken to have one mean free path λ, which isn't calculated. Correlations that make electrons heavier are left out."], "structure": {"cell": {"a": 4.306, "c": 14.315}, "sites": [["Au", "1a", 0, 0, 0], ["In", "1b", "1/3", "2/3", 0.3859], ["In", "1c", "2/3", "1/3", 0.7001], ["Te", "1a", 0, 0, 0.2918], ["Te", "1a", 0, 0, 0.8079], ["Te", "1b", "1/3", "2/3", 0.069], ["Te", "1b", "1/3", "2/3", 0.5787]], "relaxed_in": "r²SCAN+rVV10", "starting_structure": "a calculated one from the Alexandria database"}, "values": {"plasma_frequency_eV": 1.82, "rms_fermi_velocity_1e5_m_per_s": 3.91, "resistivity_times_mean_free_path_1e-16_ohm_m2": 58.8, "lowest_plasma_frequency_eV": 0.61, "highest_plasma_frequency_eV": 2.19, "resistivity_times_mean_free_path_along_best_axis_1e-16_ohm_m2": 40.9, "resistivity_times_mean_free_path_along_worst_axis_1e-16_ohm_m2": 466}, "ground_state": {"method": "r²SCAN+rVV10", "program": "dft", "energy_above_hull_meV_per_atom": 105, "magnetic_order": "none"}, "notes_on_the_results": {"notes": ["The plasma frequency is 2.19 eV in the ab plane and 0.61 along c, with a root mean square of 1.82. On their own k-mesh, these sums have 0.27 states per eV and atom at the Fermi level.", "The resistivity times λ is 40.9 × 10⁻¹⁶ Ω m² in the ab plane and 466 along c, with a harmonic mean of 58.8."]}, "run_times": {"this_property": ["r²SCAN+rVV10 single point with band energies (7 atoms, 225 k-points, bands at 54 k-points): 18 s on 4 vCPUs (Intel Xeon).", "r²SCAN+rVV10 single point with band energies, 4 runs (7 atoms, 225 k-points): from 10 s (bands at 100 k-points) to 29 s (bands at 320 k-points) on 16 vCPUs, summing to 72 s.", "BoltzTraP2, band interpolation and Boltzmann transport, 3 runs (7 atoms, 4 bands): from 2 s (54 irreducible k-points) to 2 s (303 irreducible k-points) on 4 vCPUs (Intel Xeon), summing to 6 s.", "Together these used 21 vCPU-minutes."]}}